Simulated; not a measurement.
{"formula": "YbMgNi4", "space_group": "F-43m", "property": "electric field gradients and quadrupole couplings", "method": {"name": "r²SCAN", "program": "our DFT code", "known_error": "In our tests on 74 crystals, none a known magnet or with a U, 83 quadrupole couplings lay typically 10% from the measured ones, but small ones can be far off, and in four salts with nearly degenerate d orbitals Fe's Mössbauer splittings were mostly 1.6 to 3 times too large."}, "notes": ["The gradients are for atoms at rest. Vzz is the tensor's principal value of largest size. A coupling is the size of eQVzz/h, for the isotope's tabulated quadrupole moment Q (Stone, IAEA, INDC(NDS)-0833, 2021).", "Spin–orbit coupling is left out, which can move the gradients at and beside Yb. In our tests it moved some heavy elements' by next to nothing, and Bi's in Bi₂Se₃ by over half.", "The gradient at Ni is less sure than the known error says. In our repeats of gradients over 0.3 × 10²¹ V/m² that passed our other checks, our DFT code's and VASP's sizes differed by over a quarter at 17 of 48 sites of Ni and 12 of 44 of Ir, against 4% of all others.", "The gradients are those of the magnetic state, whose order, uneven filling of the orbitals or slight distortion can give a site a gradient or an asymmetry that the structure's symmetry forbids. Where it makes a site's atoms differ, the largest is given. An NQR line leaves out the hyperfine field of that order, which would split it.", "The remaining notes are on the crystal's structure and ground state.", "r²SCAN binds trivalent Yb too weakly, by about 0.6 eV for each Yb atom beyond its usual error, and divalent YbCl₂ by 0.4, in our tests against measurement. It also puts Yb's filled 4f levels too high, which narrows the gap of a compound of divalent Yb or closes it."], "caution": "The crystal's structure or ground state is in some doubt; see the notes after the results.", "structure": {"cell": {"a": 6.908}, "sites": [["Yb", "4a", 0, 0, 0], ["Mg", "4c", 0.25, 0.25, 0.25], ["Ni", "16e", 0.6242, 0.6242, 0.6242]], "relaxed_in": "r²SCAN", "starting_structure": "a calculated one from the Alexandria database"}, "values": {"sites": {"Yb": {"Vzz_1e21_V_per_m2": 0.0}, "Mg": {"Vzz_1e21_V_per_m2": 0.0}, "Ni": {"Vzz_1e21_V_per_m2": -1.78, "asymmetry": 0.0, "Vzz_axis": "along ⟨111⟩", "isotope": "61Ni", "quadrupole_coupling_size_MHz": 6.95, "highest_NQR_line_MHz": 3.48}}}, "ground_state": {"method": "r²SCAN", "program": "our DFT code", "energy_above_hull_meV_per_atom": 0, "magnetic_order": "ferromagnetic", "kind_of_order_is_decided_in_this_method": false}, "notes_on_the_results": {"notes": ["Among the atoms of Ni, Vzz lies along 4 different directions.", "By Löwdin's projections, Ni's d orbitals hold 8.89 electrons, and dxy + dx²−y² − (dxz + dyz)/2 − dz² is +0.14, with z along the axis of Vzz. These counts move charge from anions to cations, so they compare only between sites with like neighbours, and to about 0.03 electron. A positive imbalance makes Vzz more positive, but uneven p orbitals, which aren't counted, often outweigh it.", "The remaining notes are on the crystal's structure and ground state.", "The magnetic order is undecided, since the lowest states are too close to rank with confidence. DFT often gives a metal weak moments that the real one lacks, so this one's may not be real.", "Spin–orbit coupling takes the ground state's density of states at the Fermi level from 1.14 to 1.59 per eV per atom. So large a change may come from a sharp peak, and is then unreliable."]}, "run_times": {"this_property": ["Our DFT code, r²SCAN single point with electric field gradients (6 atoms, 17×17×17 k-mesh, spin-polarised): 2.1 min on 16 vCPUs (Intel Xeon).", "Our DFT code, r²SCAN single point with electric field gradients (6 atoms, 13×13×13 k-mesh, spin-polarised): 3.3 min on 4 vCPUs (Intel Xeon).", "Our DFT code, r²SCAN single point (6 atoms, 10×10×10 k-mesh, spin-polarised): 1.8 min on 4 vCPUs (Intel Xeon).", "Together these used 54 vCPU-minutes."]}}